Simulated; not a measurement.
{"formula": "Y3RuPt2In2Sn", "space_group": "Amm2", "property": "relaxed structure and formation energy", "method": {"name": "r²SCAN", "program": "dft", "known_error": "On alloys and other crystals with few anions or none in our tests, it missed measured formation enthalpies by 0.05 eV per atom and volumes by 1.5% on average. Its competing phases and elements may have used any of our builds. Put on one zero, their energies agreed within 0.13 meV per atom in nine of ten, but about one magnetic run in fifty ended in another state."}, "notes": ["A learned potential took the relaxation's first steps, and DFT finished it. No distortion of lower symmetry was looked for, except any that an order of spins or orbitals brings, so the crystal may be unstable against one.", "The values with spin–orbit coupling rest on a further run, with no atom moved and the spins started along c. All the others leave it out.", "The hull is built from a list of measured and predicted phases of these elements, in the same method. Most of those were relaxed by a learned potential and then loosely by DFT, which in a few left the potential's cell as it was.", "In our tests the cohesive energies of 22 transition metals missed by 0.4 eV per atom on average, and a compound carries its elements' errors in proportion.", "The states at the Fermi level are averaged over about 0.1 eV.", "A label such as Y1 counts that element's sites, in the structure's order.", "Our list of phases has no other structure of this formula, so none was compared.", "r²SCAN puts grey tin, the reference for Sn, about 0.1 eV per atom too far below white tin, the metal (against the real difference in Mehl et al., arXiv:2010.07168). So a metal's formation energy can be about 0.1 eV too high for each Sn atom, as our fit to measured intermetallics also finds, with a wide scatter. That changes its energy above the hull only where elemental Sn is a competing phase.", "The magnetic orders were compared without spin–orbit coupling, which is strong on Ru, and can change which is lowest.", "r²SCAN can give a metal moments that are too large, or that the real one lacks, and can choose the wrong order."], "caution": "Some of these results are doubtful; see the notes after them.", "structure": {"cell": {"a": 3.724, "b": 13.394, "c": 7.729}, "sites": [["Y", "2a", 0, 0, 0], ["Y", "4d", 0, 0.2006, 0.3965], ["Ru", "2a", 0, 0, 0.5891], ["Pt", "4e", 0.5, 0.1666, 0.0981], ["In", "4e", 0.5, 0.1309, 0.7294], ["Sn", "2b", 0.5, 0, 0.3351]], "relaxed_in": "r²SCAN", "before_relaxation": {"source": "a calculated one from the Open Quantum Materials Database", "space_group": "Amm2", "cell": {"a": 3.795, "b": 13.405, "c": 7.71}, "sites": [["Y", "2a", 0, 0, 0], ["Y", "4d", 0, 0.2014, 0.3936], ["Ru", "2a", 0, 0, 0.5879], ["Pt", "4e", 0.5, 0.1663, 0.0965], ["In", "4e", 0.5, 0.1299, 0.7257], ["Sn", "2b", 0.5, 0, 0.3368]]}}, "values": {"formation_energy_eV_per_atom": -0.949, "energy_above_hull_meV_per_atom": 10, "cohesive_energy_eV_per_atom": 5.18, "band_gap_eV": 0.0, "states_at_fermi_level_per_eV_per_atom": 0.62, "unenhanced_sommerfeld_coefficient_mJ_per_K2_per_mol_of_atoms": 1.46, "density_g_per_cm3": 9.53, "volume_Å3_per_atom": 21.42, "magnetic_order": "antiferromagnetic", "kind_of_order_is_decided_in_this_method": false, "net_moment_μB_per_formula_unit": 0.0, "formation_energy_with_spin_orbit_eV_per_atom": -0.941, "band_gap_with_spin_orbit_eV": 0.0, "states_at_fermi_level_with_spin_orbit_per_eV_per_atom": 0.57, "dimensions_of_bonding": 3, "is_polar": true, "nearest_neighbours_Å": {"Ru–Sn": 2.71, "Ru–In": 2.78, "Pt–Sn": 2.89, "Y–Pt": 3.0}, "neighbours": {"Y1": "4 Pt at 3.00 Å, 1 Ru at 3.18 Å, 2 Sn at 3.19 Å and 4 In at 3.30 Å", "Y2": "4 Pt (2 at 3.00 and 2 at 3.01 Å), 1 Ru at 3.07 Å, 4 In (2 at 3.20 and 2 at 3.31 Å) and 2 Sn at 3.30 Å", "Ru": "2 Sn at 2.71 Å, 4 In at 2.78 Å and 3 Y (2 at 3.07 and 1 at 3.18 Å)", "Pt": "1 Sn at 2.89 Å, 2 In at 2.89 and 2.90 Å and 6 Y (4 at 3.00 and 2 at 3.01 Å)", "In": "2 Ru at 2.78 Å, 2 Pt at 2.89 and 2.90 Å and 6 Y (2 at 3.20, 2 at 3.30 and 2 at 3.31 Å)", "Sn": "2 Ru at 2.71 Å, 2 Pt at 2.89 Å and 6 Y (2 at 3.19 and 4 at 3.30 Å)"}, "shortest_distances_of_other_pairs_Å": {"In–In": 3.51, "In–Sn": 3.52, "Y–Y": 3.72, "Ru–Ru": 3.72, "Pt–Pt": 3.72, "Sn–Sn": 3.72}, "lowest_mixture_of_other_formulas": [{"formula": "YPtIn", "space_group": "P-62m", "share_of_atoms": 0.667, "formation_energy_eV_per_atom": -1.126, "structure_is_from": "the Materials Project"}, {"formula": "YRuSn", "space_group": "P4/nmm", "share_of_atoms": 0.333, "formation_energy_eV_per_atom": -0.623, "structure_is_from": "Alexandria"}], "energy_above_that_mixture_meV_per_atom": 10}, "notes_on_the_results": {"notes": ["The formation energy is relative to hcp Y (ferromagnetic in r²SCAN, unlike the real metal; the moments lower that metal by about 40 meV per Y atom), hcp Ru, fcc Pt, tetragonal In and grey Sn.", "The magnetic order is undecided, since the lowest states are too close to rank with confidence."]}, "run_times": {"relaxation_and_ground_state": ["The learned potential PET-MAD, first guess at the structure, which DFT may not use (9 atoms): 17 s on 4 vCPUs (AMD EPYC).", "r²SCAN single point, 9 runs (9 atoms): from 12 s (168 k-points, light settings) to 34 s (480 k-points) on 4 vCPUs (AMD EPYC), summing to 3.5 min.", "r²SCAN single point, 13 runs (spin-polarised): from 13 s (9 atoms, 320 k-points, light settings) to 91 s (36 atoms, 80 k-points, light settings) on 16 vCPUs (AMD EPYC), summing to 9.3 min.", "r²SCAN relaxation, 3 runs (9 atoms, 5 steps): from 15 s (224 k-points) to 27 s (210 k-points, spin-polarised) on 16 vCPUs (AMD EPYC), summing to 65 s.", "r²SCAN single point, 3 runs (18 atoms, 96 k-points, spin-polarised, light settings): 42 to 58 s each on 16 vCPUs (AMD EPYC), summing to 2.4 min.", "r²SCAN single point with band energies (18 atoms, 264 k-points, bands at 180 k-points, spin-polarised): 2.4 min on 16 vCPUs (AMD EPYC).", "r²SCAN single point with density of states (18 atoms, 56 k-points, 448-point k-mesh for the density of states, spin-polarised): 51 s on 16 vCPUs (AMD EPYC).", "r²SCAN+SOC single point with density of states (18 atoms, 56 k-points, 448-point k-mesh for the density of states): 2.1 min on 16 vCPUs (AMD EPYC).", "Together these used 5.1 vCPU-hours."]}}